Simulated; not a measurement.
{"formula": "YScO3", "space_group": "Ibca", "property": "point defect", "of": {"defect": "F on O's site", "site": ["O", "16f", 0.1098, 0.1505, 0.8744]}, "method": {"name": "HSE06 supercell at one k-point, with the atoms relaxed from where r²SCAN left them after a search in PBEsol, and corrected for its size, with r²SCAN's changes of energy in a larger supercell of 160 atoms", "program": "VASP 6.6.1, with our DFT code for the band gap and the permittivities, and pydefect 0.10.1 for the correction", "known_error": "Twenty donors' levels were 0.13 eV from measured ones on average, but the eight deeper than 0.1 eV were 0.3 off and the worst 1.2; those tests had no larger supercell and no relaxation in the hybrid."}, "notes": ["Only the nearest neighbours are listed, so longer bonds may be left out. An element's sites are numbered in the order in which the structure lists them.", "The remaining notes are on the crystal's structure and ground state.", "The gap in r²SCAN is typically 20 to 30% too narrow, by our tests."], "caution": "Some of these results are doubtful; see the notes after them.", "values": {"host_band_gap_eV": 5.64, "stable_charges": [1, 0, -1], "transition_levels": [{"charges": "+1/0", "above_valence_band_eV": 4.85, "below_conduction_band_eV": 0.79}, {"charges": "0/-1", "above_valence_band_eV": 5.22, "below_conduction_band_eV": 0.41}], "capture_of_a_carrier": {"charge_before": 0, "captures": "hole", "zero_phonon_line_eV": 4.85, "relaxation_energy_eV": 1.24, "mean_phonon_energy_meV": 54, "huang_rhys_factor": 23.1, "classical_barrier_to_nonradiative_capture_eV": 2.62, "emission_peak_if_radiative_eV": 3.61, "emission_width_at_300_K_eV": 0.69}}, "structure": {"cell": {"a": 10.187, "b": 10.213, "c": 10.293}, "sites": [["Y", "8d", 0.25, 0.0322, 0], ["Y", "8e", 0, 0.25, 0.0361], ["Sc", "8b", 0.25, 0.25, 0.25], ["Sc", "8c", 0.4626, 0, 0.25], ["O", "16f", 0.1098, 0.1505, 0.8744], ["O", "16f", 0.1163, 0.1082, 0.1616], ["O", "16f", 0.1577, 0.1224, 0.6182]], "relaxed_in": "r²SCAN", "starting_structure": "an ordered model of a disordered alloy, made by putting other elements into a structure from the Materials Project or the Crystallography Open Database and relaxing it with the learned potential PET-OMat"}, "ground_state": {"method": "r²SCAN", "program": "our DFT code", "energy_above_hull_meV_per_atom": 38, "magnetic_order": "none"}, "notes_on_the_results": {"notes": ["Charges from +1 to −1 were calculated, in a supercell of 80 atoms whose images lie 10.2 Å apart. There, at one mean-value k-point, away from Γ, VASP relaxed 45 defect structures with PBEsol, and then, with r²SCAN, the best at each charge that the defect held. A relaxation stops, often at its first step in the second functional, once it is predicted to gain under 4 meV more in the first or 8 meV in the second, and that gain is counted. One that runs out of steps may have up to 50 meV left. The size correction (after Kumagai and Oba) uses a static permittivity of 14.6 to 17.7 by axis. Each of three sites of O had its own search through the charges. The numbers here are for the site O1, on which the defect costs least in r²SCAN, to within 0.05 eV, at a charge of 0.", "VASP then relaxed the perfect cell and four of the defect's structures in HSE06, on the same lattice. The perfect cell's atoms moved by up to 0.01 Å, which gained 0.01 eV, and the defect's structures were given the same moves beforehand. The valence-band top is the perfect cell's highest level, moved by r²SCAN's step from its k-point to the true top. The gap of 5.64 eV is HSE06's by our DFT code on r²SCAN's structure, plus the 0.02 eV by which relaxing widened it at the cell's k-point.", "With r²SCAN, VASP also relaxed the states that are stable or nearly so in a larger supercell, of 160 atoms whose images lie 14.4 Å apart, and corrected them likewise. That changed their energies by +0.01 eV at +1, −0.03 eV at 0 and +0.04 eV at −1. HSE06 wasn't run in that cell, and its energies at those charges are given the same changes.", "As the Fermi level rises through the gap, the defect's charge goes from +1 to 0, then −1. (+1/0) lies 4.85 eV above the valence-band top and 0.79 eV below the conduction-band bottom. (0/−1) lies 5.22 eV above the valence-band top and 0.41 eV below the conduction-band bottom.", "Counting from the valence-band top, the study from r²SCAN's energies, in HSE06's gap of 5.62 eV on r²SCAN's structure, has (+1/0) at 4.60 eV; (0/−1) unsettled at 5.28 eV. That study's energy at a charge of 0 isn't plain r²SCAN's, whose self-interaction tends to spread a carrier. The trapped electron's energy is taken from its orbital, as calculated in the same structure without that carrier.", "At a charge of +1, it has 2 Y at 2.30 to 2.36 Å, 2 Sc at 2.30 to 2.37 Å and 2 O at 2.66 to 2.79 Å, where O had 2 Sc at 2.13 to 2.17 Å, 2 Y at 2.26 Å and 2 O at 2.70 to 2.82 Å. At a charge of 0, with one unpaired electron and 47% of the atoms' spin on one Sc, it has 2 Sc at 2.23 to 2.70 Å, 2 Y at 2.27 to 2.33 Å and 1 O at 2.72 Å, where O had 2 Sc at 2.13 to 2.17 Å, 2 Y at 2.26 Å and 1 O at 2.70 Å. At a charge of −1, it has 1 Sc at 2.19 Å and 2 Y at 2.24 to 2.32 Å, where O had 2 Sc at 2.13 to 2.17 Å and 2 Y at 2.26 Å (of which 1 Sc is now 2.90 Å away), and lies 0.3 Å off the site.", "The defect's own relaxation in HSE06 gained 0.01 eV at +1, 0.03 eV at 0 and 0.02 eV at −1. With self-interaction taken out, the study in r²SCAN traps an electron 1.01 eV from the conduction-band bottom, at a charge of 0. Methods can differ by half an eV or more on such a carrier, even on one structure.", "At a charge of 0 the defect can capture a hole from the valence-band top, which frees 4.85 eV. The atoms then move, by 2.7 amu^½ Å in mass-weighted distance, and give 1.24 eV to phonons, so the emission peaks at 3.61 eV. Of that relaxation, 0.26 eV is the correction for the cell's size, mostly for the ions' polarisation beyond it. The motion and its forces are only those within the cell. By the forces that set off that motion, the phonons' mean energy is 54 meV, and so the Huang–Rhys factor is 23. That makes the band 0.61 eV wide at half its height in the cold, and 0.69 eV at 300 K. The two states' parabolas cross 2.6 eV up, which is the classical barrier to capture without light. Any error in HSE06's gap passes into these energies. Stiff modes rule the phonons' mean energy, so the Huang–Rhys factor is a lower bound. In our one test, HSE06 put the emission of C in GaN 0.6 eV too low.", "The levels on the other sites are only for information, and are from r²SCAN's energies in the first supercell, counted from HSE06's valence-band top. On O2 it costs 0.09 eV less in mid-gap, and has (+1/0) at 4.80 eV; (0/−1) unsettled at 5.19 eV. On O3 it costs 0.07 eV more in mid-gap, and has (+1/0) at 4.77 eV; (0/−1) unsettled at 5.25 eV.", "In the study in r²SCAN, the last electron at a charge of −1 is bound hardly more deeply, if at all, than one that traps itself in the perfect crystal, which gains 0.47 eV with its self-interaction avoided. So it may belong or pass to the host, and that charge may not be stable. HSE06 often makes so wide a gap too narrow, by a few tenths of an eV or, in the widest, by over 2 eV, so levels may lie further from one edge or both than is given, and one just inside the true gap may be missed.", "The remaining notes are on the crystal's structure and ground state.", "Another structure of this formula, one from the Materials Project in space group Pnma, lies 23 meV per atom below the crystal."]}, "run_times": {"this_property": ["Our DFT code, r²SCAN single point (40 atoms, 3×3×3 k-mesh): 17 s on 4 vCPUs (AMD EPYC).", "Our DFT code, HSE06 single point with band energies (40 atoms, 16 k-points, bands at 5 k-points): 5.4 min on 16 vCPUs (Intel Xeon).", "Our DFT code, r²SCAN single point with band energies (40 atoms, 32 k-points, bands at 4 k-points): 28 s on 4 vCPUs (Intel Xeon 6975P-C).", "Our DFT code, r²SCAN DFPT Γ-point phonons, permittivity and Born charges with their ground state (40 atoms, 3×3×3 k-mesh, further k-points of its own for the field's response): 7 s on one H100 GPU.", "pydefect, finite-size charge corrections, 71 runs: 2 to 5 s each on 4 vCPUs (AMD EPYC), summing to 3.4 min.", "Its runs, timed or not, include those on the perfect crystal, and the semilocal search for the defect's structures."]}}